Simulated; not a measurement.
{"title": "Diffusion of Au through Ti₃SiC₂, by Si vacancies", "series": ["Au in conducting carbides, on a non-metal's site", "Guests in Ti₃SiC₂, on the Si site"], "method": "Plane-wave PAW DFT in our DFT code, in a neutral periodic cell of the ideal crystal, of fixed size, at 0 K, with no zero-point energy or spin–orbit coupling. The learned potential PET-OMat-S 1.0 proposed starting structures, and gives none of the values. r²SCAN relaxed them with quicker settings: a 2×2×2 k-mesh, a smearing of 0.2 eV, coarser grids, larger cores for a host's late metals, and plane waves that fade out around 390 eV. r²SCAN's energies are single points at those structures, on a 6×6×4 mesh (interpolated from a coarser one) with that cutoff at 450 eV and a search for lower electronic and magnetic states, and are extrapolated from a smearing of 0.1 eV to none. PBEsol, RPBE and optB86b-vdW gave single points on the coarse mesh, with spin only where r²SCAN has moments and with those structures stretched to each one's own lattice, and take r²SCAN's correction for the mesh.", "search": "The potential found 4 forms and tried 32 paths between them. r²SCAN then made 6 relaxations, screened the saddles that could matter by single points, and made 6 climbing-image elastic bands, from bent starts. No saddle's vibrations were calculated. The search allows one vacancy, within 6.1 Å of the guest, and at most one host atom on a wrong site, so it leaves out clusters of vacancies. This is diffusion through the perfect lattice, while in a real film grain boundaries are often much faster.", "definitions": "The migration barrier is the highest saddle of the lowest path found on which the guest can travel without end, over the defect's lowest form. The pair has to travel as a whole, so the vacancy must also get round the guest, or leave it and come back. A binding energy is positive where the two attract. The activation energies are the highest saddle over the lone guest on its site, with and without the cost of making the vacancy, and hold at low temperature while few guests are paired. But where a vacancy costs less than the binding energy, most guests on these sites are paired in equilibrium, so the one with equilibrium vacancies counts from the pair, and equals the migration barrier. Clusters aren't allowed for. A guest that prefers another sort of site has to pay that difference too. A removed host atom joins its own pure element (hexagonal close-packed Ti; diamond-cubic Si; diamond), so energies for different sites aren't for one equilibrium. A relaxation volume is by how much the defect would swell the crystal at a fixed shape (which the bulk modulus also assumes), and directions are on the conventional cell's three axes.", "known_errors": "Against measurements, the main method's activation energies with equilibrium vacancies, taken at a pure element's chemical potential or midway between the two and not at these records' narrower limits, were 51% off on average (2.25 eV, and at worst 101% too high, for Mo in MoSi₂) for 10 cases in TiC, ZrC, NbC, NiAl, MoSi₂, TiSi₂, CoSi₂ and TiN, and 9 were too high. That misses our mark for the values. The other functionals erred alike. The cell's size and the search's limits explain a part. The rest, which wasn't tested, is probably that real samples are off stoichiometry, and diffuse by clusters of defects or along boundaries. So diffusion in a real film may be many decades faster. The barrier wasn't checked apart from the other terms. In tests, a final mesh 1.6 times as dense moved 9 barriers by 0.01 eV on average (0.4% of their size, and 0.03 eV at most), and 21 vacancies' formation energies by 0.03 eV on average (1.4% of their size, and 0.13 eV at most). Cells of twice the size moved 14 barriers by 0.09 eV on average (3.0% of their size, and 0.39 eV at most), and 12 vacancies' formation energies by 0.07 eV on average (2.3% of their size, and 0.29 eV at most). VASP in our DFT code's place moved 7 barriers by 0.01 eV on average (0.3% of their size, and 0.02 eV at most), and 4 vacancies' formation energies by 0.01 eV on average (0.3% of their size, and 0.02 eV at most). The search can miss a lower path or form. Of 53 routes that a test searched again, twice as hard and with other potentials, 4 ended with a saddle or a resting form over 0.1 eV lower, and 2 with one that much higher, by up to 23% of the barrier. Binding energies are less sure in proportion. The denser mesh moved 7 of them by 0.03 eV on average (9% of their size, and 0.06 eV at most), and the larger cells moved 10 by 0.04 eV (10%, and 0.14 eV at most).", "host": {"name": "Ti₃SiC₂", "structure": "layered MAX phase", "space_group": "P6_3/mmc (194)", "r²SCAN lattice constants, Å": [3.067, 3.067, 17.681], "r²SCAN bulk modulus, GPa": 193, "supercell": "192 sites, at least 12.27 Å from their images", "formation energy, eV per atom": {"r²SCAN": -0.97, "PBEsol": -0.93, "RPBE": -0.86, "optB86b-vdW": -0.93}, "r²SCAN mean Bader charges, e": {"Ti": 1.63, "Si": -1.05, "C": -1.92}}, "values": {"migration barrier, eV": {"r²SCAN": 0.52, "PBEsol": 0.66, "RPBE": 0.57, "optB86b-vdW": 0.59}, "vacancy's formation energy, eV": {"against pure Si": {"r²SCAN": 2.04, "PBEsol": 2.48, "RPBE": 1.96, "optB86b-vdW": 2.3}}, "activation energy with equilibrium vacancies, eV": {"against pure Si": {"r²SCAN": 2.59, "PBEsol": 3.14, "RPBE": 2.54, "optB86b-vdW": 2.91}}, "binding energy of the lowest pair, eV": {"r²SCAN": -0.02, "PBEsol": 0.0, "RPBE": -0.01, "optB86b-vdW": -0.02}, "activation energy at a fixed concentration of vacancies, eV": {"r²SCAN": 0.55, "PBEsol": 0.66, "RPBE": 0.58, "optB86b-vdW": 0.62}, "r²SCAN binding energy of a pair 5.31 Å apart, eV": -0.02, "the path's highest hop that moves the guest": {"in which": "the guest moves 2.91 Å", "its top over the lowest pair, eV": {"r²SCAN": 0.19, "PBEsol": 0.26, "RPBE": 0.22, "optB86b-vdW": 0.22}}, "directions": "That barrier is for travel within the (0 0 1) plane or any equivalent. No way in all three dimensions was established. A vacancy that goes further than 6.1 Å from the guest wasn't tried, and might open more directions at that barrier.", "agreement": "r²SCAN, PBEsol, RPBE and optB86b-vdW put the migration barrier from 0.52 to 0.66 eV, a spread of 27% of r²SCAN's value."}, "rates": {"about": "Each is log₁₀ of a rate in s⁻¹, as ν exp(−E/kT) with that functional's energy. ν is 3.1 THz, the frequency in a sine-shaped well of the limiting hop's r²SCAN height, length and mass. That leaves out the entropy and the number of equivalent hops, which can add two or more decades, and an error of 0.1 eV is 0.75 decades at 400 °C.", "one pair's passages over the highest saddle": {"100 °C": {"r²SCAN": 5.4, "PBEsol": 3.5, "RPBE": 4.8, "optB86b-vdW": 4.5}, "400 °C": {"r²SCAN": 8.6, "PBEsol": 7.5, "RPBE": 8.2, "optB86b-vdW": 8.1}, "800 °C": {"r²SCAN": 10.0, "PBEsol": 9.4, "RPBE": 9.8, "optB86b-vdW": 9.7}}}, "the lowest form, in r²SCAN": {"form": "The guest is on a site of Si, 0.06 Å from its centre. Empty site: Si (5.3 Å from the guest).", "guest's nearest atoms' distances, Å": {"Ti": [2.75, 2.75, 2.75, 2.75, 2.78, 2.78], "Si": [2.87, 2.87, 2.99, 2.99, 3.08, 3.08]}, "guest's Bader charge, e": -1.4, "guest's Bader volume, Å³": 23.0, "guest's moment, μB": 0.0, "relaxation volume, Å³": 6.6, "atoms around the guest (x y z from it, Å)": "Ti 0.06 -1.75 2.11; Ti -1.49 0.92 -2.11; Ti -1.49 0.93 2.11; Ti 0.06 -1.75 -2.11; Ti 1.59 0.91 -2.09; Ti 1.59 0.92 2.09; Si -2.87 -0.01 0.00; Si -1.44 -2.49 0.00; Si 1.47 -2.60 0.00; Si -1.51 2.58 0.00; Si 1.58 2.64 0.00; Si 3.08 0.04 0.00"}, "the highest saddle, in r²SCAN": {"on a hop in which": "an atom of Si moves 2.97 Å", "that atom's nearest atoms' distances, Å": {"Si": [2.39], "Ti": [2.54, 2.54, 2.82, 2.82, 2.85, 2.85], "Au": [3.03]}, "guest's nearest atoms' distances, Å": {"Ti": [2.72, 2.72, 2.77, 2.77, 2.77, 2.77], "Si": [2.98, 3.0, 3.03, 3.04, 3.06]}, "guest's Bader charge, e": -1.38, "guest's Bader volume, Å³": 24.6, "guest's moment, μB": 0.0, "relaxation volume, Å³": 7.5, "atoms around the guest (x y z from it, Å)": "Ti 0.00 -1.68 2.15; Ti 0.00 -1.68 -2.15; Ti 1.54 0.97 2.09; Ti 1.54 0.97 -2.09; Ti -1.54 0.97 2.09; Ti -1.54 0.97 -2.09; Si 2.98 0.06 0.00; Si -3.00 0.05 0.00; Si -0.02 -3.03 0.00; Si 1.51 2.64 0.00; Si -1.52 2.65 0.00"}, "path": {"about": "Energies here are r²SCAN's with the quicker settings, over form A, which is the lowest with the final ones. These hops can be repeated without end, and each round advances the guest by 2.66 Å along [1 -1 0] on average.", "forms": {"A": {"energy, eV": 0.0, "form": "The guest is on a site of Si, 0.06 Å from its centre. Empty site: Si (5.3 Å from the guest)."}, "B": {"energy, eV": 0.02, "form": "The guest is on a site of Si, 0.08 Å from its centre. Empty site: Si (3.0 Å from the guest)."}}, "hops": [{"from": "B", "to": "B", "in which": "an atom of Si moves 2.97 Å", "top, eV": 0.51}, {"from": "B", "to": "B", "in which": "an atom of Si moves 2.84 Å", "top, eV": 0.47}, {"from": "B", "to": "B", "in which": "the guest moves 2.91 Å", "top, eV": 0.15}]}, "run_times": ["r²SCAN relaxation of the perfect supercell, in our DFT code (192 atoms): 189 s on 16 vCPUs (AMD EPYC).", "r²SCAN single points at the full cutoff, on the fine mesh with a search for lower electronic states, and on the coarse mesh, in our DFT code, 2 runs (191 to 192 atoms): 899 to 1,471 s each on 32 vCPUs (AMD EPYC).", "single points in PBEsol, RPBE, optB86b-vdW, in our DFT code, 2 runs (191 to 192 atoms): 313 to 445 s each on 8 vCPUs (AMD EPYC, Intel Xeon).", "relaxations of a reference crystal or molecule in each functional, in our DFT code, 10 runs (1 to 12 atoms): 5 to 29 s each on 8 vCPUs (AMD EPYC, Intel Xeon).", "a search for forms and paths with the learned potential PET-OMat-S 1.0, which only proposes structures (191 atoms): 738 s on 8 vCPUs (AMD EPYC).", "a stretch of the search for the lowest path, which is many r²SCAN relaxations and elastic bands, in our DFT code (191 atoms): 265 s on one H100.", "r²SCAN single points at the full cutoff, on the fine mesh with a search for lower electronic states, and on the coarse mesh, in our DFT code, 7 runs (191 to 192 atoms): 54 to 120 s each on one H100.", "single points in PBEsol, RPBE, optB86b-vdW, in our DFT code, 2 runs (191 to 192 atoms): 16 to 114 s each on one H100.", "a search for single sites' forms with the learned potential PET-OMat-S 1.0, which only proposes structures, 2 runs (191 to 192 atoms): 129 to 1,335 s each on 4 vCPUs (AMD EPYC, Intel Xeon).", "r²SCAN relaxations of one site, in our DFT code, 2 runs (191 to 192 atoms): 210 to 288 s each on 8 vCPUs (AMD EPYC, AMD EPYC 9755)."]}